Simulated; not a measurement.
{"formula": "HfRh3", "space_group": "Pm-3m", "property": "relaxed structure and ground state", "method": {"name": "optB88-vdW", "program": "VASP 6.6.1", "in_general": "The crystal is relaxed with density functional theory in VASP, a plane-wave PAW code, using optB88-vdW, a nonlocal van der Waals functional, with spin. DFT starts from a learned potential's guess (PET-MAD or PET-OMat) where that lies near the starting structure, and from the starting structure too where the guess goes far. A few collinear magnetic orders are tried wherever a moment survives, and the relaxation keeps the starting symmetry unless such an order lowers it. All this is at 0 K, for perfectly ordered crystals, without zero-point energy, spin–orbit coupling or a Hubbard U. VASP gives the energies, forces and stresses, and our own optimiser moves the atoms and the cell, with the stress corrected for the finite cutoff."}, "structure": {"cell": {"a": 3.94}, "sites": [["Hf", "1a", 0, 0, 0], ["Rh", "3c", 0, 0.5, 0.5]], "relaxed_in": "optB88-vdW", "starting_structure": "a measured one from the Crystallography Open Database", "before_relaxation": {"space_group": "Pm-3m", "cell": {"a": 3.911}, "sites": [["Hf", "1a", 0, 0, 0], ["Rh", "3c", 0, 0.5, 0.5]]}}, "values": {"volume_Å3_per_atom": 15.29, "density_g_per_cm3": 13.23, "formation_energy_eV_per_atom": -0.762, "band_gap_eV": 0.0, "magnetic_order": "none"}, "measured": ["Measured at an unlisted temperature: a = 3.911 Å (Transactions of the American Institute of Mining, Metallurgical and Petroleum Engineers 215, 976, 1959; COD 1537856). The relaxed volume is 2.2% larger."], "notes_on_the_results": {"notes": ["Relaxed HfRh₃: space group Pm-3m, 4 atoms in the primitive cell, 15.29 Å³ per atom, 13.23 g/cm³", "Neighbours: Hf has 12 Rh at 2.79 Å [cuboctahedron]. Rh has 4 Hf at 2.79 Å and 8 Rh at 2.79 Å [cuboctahedron]. The shortest Hf–Hf distance is 3.94 Å.", "Formation energy: −0.762 eV per atom, from hcp Hf (space group P6_3/mmc) and fcc Rh (space group Fm-3m).", "Magnetism: no moments. No lower state came from starting with parallel spins.", "Band gap (optB88-vdW): none, so it is a metal. The density of states at the Fermi level, averaged over about 0.1 eV, is 0.88 per eV per atom."]}, "run_times": {"this_calculation": ["VASP, optB88-vdW single point, 3 runs (4 atoms, light settings): from 20 s (5×5×5 k-mesh, spin-polarised) to 39 s (500 k-points, spin-polarised) on 16 vCPUs, summing to 87 s.", "The learned potential PET-OMat, finite-difference Hessian to precondition DFT's relaxation, 2 runs (4 atoms): 7 s each on 4 vCPUs (AMD EPYC).", "VASP, optB88-vdW relaxation, 2 runs (4 atoms, 3 steps): 66 s (500 k-points) and 1.8 min (2,048 k-points) on 16 vCPUs (Intel Xeon).", "VASP, optB88-vdW single point with band energies (4 atoms, 686 k-points, bands at 100 k-points): 32 s on 16 vCPUs (AMD EPYC).", "Together these used 79 vCPU-minutes."]}}